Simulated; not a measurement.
{"property": "migration barrier of a dopant or an impurity", "host": "WS2", "host_structure": "bulk 2H", "guest": "As", "defect": "interstitial As", "charge": 1, "unpaired_electrons": 2, "choice_of_charge": "A rough first look in r²SCAN tried the charges +3, +1, 0 and −1. This one was taken as the lowest of those over part of the gap. It needn't be the stable one at a given Fermi level.", "definition": "The highest point of the lowest path that was found on which the guest can travel without end in at least one direction, counted from the defect's lowest form (a form is a relaxed local minimum), at a fixed charge and spin. As for diffusion in equilibrium, the path needn't pass through that form, though a guest that starts there has to get out of it first. The guest may take a host atom's site while that atom stays beside it (within 3.3 Å for the lowest form, unless the path has a lower one, and about 4.7 Å on the way, or 0.3 Å more in the larger cell). It leaves out the energy to form the defect, and any trapping at others.", "method": "Plane-wave PAW DFT in our DFT code, on the host's measured lattice (Schutte et al., 1987, doi:10.1016/0022-4596(87)90057-0), with the supercell fixed and all atoms free, but for one far atom in each layer, whose two coordinates along the layer were fixed to keep the layers in register. Forms were relaxed from many starts and joined by climbing-image elastic bands, in r²SCAN at 420 eV, in 72 sites with one mean-value k-point. The search then went on from its low forms and hops in 192 sites with one mean-value k-point. In all it took 203 relaxations and 145 bands in r²SCAN. r²SCAN's barrier is from single points on the deciding structures, at 520 eV with 2×2×2 k-points. HSE06's adds to each of those the change from r²SCAN to HSE06 in the 72-site cell, where both relaxed the forms and the bands. HSE06 had no search of its own. The number of unpaired electrons was held, and a path on which it changes could be lower. A charged cell has a uniform background, and no correction, which would nearly cancel in a barrier. There is no zero-point, thermal, spin–orbit or added dispersion term.", "known_errors": "Against measured barriers of interstitials, r²SCAN missed 13 in covalent semiconductors, mostly silicon, by 0.11 eV on average (at worst 0.75 too low); 5 of H, Li and He in TiO₂, SnO₂ and In₂O₃ by 0.42 eV on average (at worst 1.15 too low); and 10 loosely measured ones, most in nitrides, by 0.43 eV on average (at worst 1.15 too low). HSE06 did about as well. None was of a halogen or in HfO₂, ZrO₂ or Al₂O₃, and a measured barrier can include trapping or be along a harder direction. The search can miss a lower form or path. A second one, with other random starts and twice the effort, moved 3 of 97 barriers by over 0.1 eV. VASP, on the same structures, came within 0.02 eV of 18 r²SCAN barriers of closed-shell defects in hosts with a gap, on average, and 0.11 at worst.", "doubts": ["Some of these results are doubtful; see the notes after them."], "migration_barrier_eV": {"r2SCAN": 0.23, "HSE06": 0.15}, "r2SCAN_barrier_is_for_travel": "within the (0 0 1) plane", "directions": {"about": "These are r²SCAN's as relaxed, and those by extent count from form A. Directions and planes are in the conventional cell, and stand for their equivalents, which together may span more dimensions than one path does. All but the lowest had a lighter search, and so are upper bounds.", "r2SCAN_barriers_by_extent_of_travel_eV": {"within the (0 0 1) plane": 0.23}}, "path": {"about": "Structures and energies here are r²SCAN's as relaxed, before the final single points, and energies count from form A. A letter stands for all of a form's copies by symmetry, and a hop may be taken either way. Up to five of the lowest forms are listed, with those on the path. Other atoms than those named may lie well off their sites. A hop's end can differ from its form's energy, since with few k-points the copies do, and since nearly alike structures count as one form.", "forms": {"A": {"r2SCAN_energy_eV": 0.0, "is": "As between the sites. Nearest to the guest are 6 S at 2.41 to 2.55 Å."}, "B": {"r2SCAN_energy_eV": 0.18, "is": "As between the sites. Nearest to the guest are 1 S at 2.13 Å and 3 S at 2.55 Å."}, "C": {"r2SCAN_energy_eV": 0.21, "is": "As between the sites. Nearest to the guest are 2 S at 2.26 Å and 2 S at 2.69 to 2.70 Å."}, "D": {"r2SCAN_energy_eV": 0.76, "is": "As on a site of S, with a displaced S atom 2.4 Å from it. Nearest to the guest are 1 S at 2.39 Å and 3 W at 2.48 to 2.56 Å."}, "E": {"r2SCAN_energy_eV": 1.04, "is": "As between the sites, with a displaced S atom 2.1 Å from it. Nearest to the guest are 1 S at 2.09 Å, 2 S at 2.52 to 2.59 Å and 1 W at 2.60 Å."}}, "hops": [{"hop": 1, "between": ["A", "A"], "largest_moves": "As by 3.2 Å", "r2SCAN_energies_along_it_eV": [0.06, 0.06, 0.21, 0.23, 0.2, 0.23, 0.21, 0.01, 0.06], "is_the_highest": true}], "a_sequence_of_hops_that_repeats": [1], "at_the_highest_saddle": "Nearest to the guest are 2 S at 2.20 to 2.30 Å."}, "other_spins_with_energies_over_this_lowest_form": [{"unpaired_electrons": 0, "is_a_closed_shell": true, "lowest_form_eV": {"r2SCAN": 0.04, "HSE06": -0.02}, "top_of_its_path_eV": {"r2SCAN": 0.15, "HSE06": 0.07}}], "r2SCAN_as_relaxed_by_sites_in_the_supercell_eV": {"72": 0.45, "192": 0.23, "72, for the larger cell's form and saddle": 0.45}, "structures": {"about": "The cells are the host's measured ones. The atoms are those within 4.5 Å of the guest, in Å from it, as r²SCAN relaxed them. The saddle needn't lie beside the lowest form.", "space_group": "P6_3/mmc (194)", "conventional_cell_ang": [[3.153, 0.0, 0.0], [-1.577, 2.731, 0.0], [0.0, 0.0, 12.323]], "supercell_ang": [[12.612, 0.0, 0.0], [-6.306, 10.922, 0.0], [0.0, 0.0, 24.646]], "lowest_form": ["As 0.00 0.00 0.00", "S 0.00 -1.75 -1.66", "S 0.00 1.75 1.66", "S -1.61 1.00 -1.70", "S 1.61 -1.00 1.70", "S -1.61 -0.99 1.70", "S 1.61 1.00 -1.70", "W -1.60 -0.86 -3.22", "W 1.60 0.86 3.22", "W 1.60 -0.86 -3.22", "W -1.60 0.86 3.22", "W 0.00 -1.87 3.25", "W 0.00 1.88 -3.25", "S -3.15 -1.77 -1.62", "S 3.15 1.77 1.62", "S 3.15 -1.77 -1.62", "S -3.15 1.77 1.62", "S 0.00 -3.66 1.63", "S 0.00 3.66 -1.63"], "highest_saddle": ["As 0.00 0.00 0.00", "S -0.12 0.81 -2.04", "S -0.12 -1.25 1.93", "S 1.46 1.58 1.72", "S -1.66 1.56 1.70", "S 1.43 -1.97 -1.73", "S -1.65 -1.96 -1.72", "W -0.11 0.68 3.33", "S 3.00 0.75 -1.71", "W -0.12 -1.12 -3.39", "S 3.01 -1.15 1.68", "S -3.24 0.75 -1.71", "S -3.24 -1.16 1.68", "W 1.52 1.69 -3.38", "S 1.46 3.44 -1.72", "W -1.76 1.69 -3.38", "S -1.69 3.44 -1.72", "W 1.52 -2.10 3.33", "W -1.74 -2.10 3.33", "S 1.46 -3.86 1.68"]}, "notes_on_the_results": {"doubts": ["r²SCAN's barrier changed by -0.22 eV from the smaller supercell to the larger, so it may not be converged in the cell's size. The larger has twice as many layers but is only 15% wider, so the guest is hardly more dilute along them."]}, "warnings_in_any_run_including_those_set_aside": {"cutoff_below_recommended": "The cutoff of 420 eV is below the recommended 500 eV.", "changed_orbitals": "An atom's p, d or f electrons moved to other orbitals or atoms between two SCF runs.", "neb_end_point": "The last end point has a residual force of 0.433 eV/Å, so the barrier from this end point is underestimated.", "barrier_in_doubt": "The path is highest at an end point, so it has no barrier, to the accuracy of force_tolerance.", "neb_electronic_states": "The barrier may be based on energies from two different electronic states.", "changed_spin": "The magnetic moment of an atom or the cell changed by 0.2 Bohr magnetons between two SCF runs.", "lost_moment": "An atom or the cell lost its initial magnetic moment."}, "run_times": ["a first look at one charge, with several r²SCAN relaxations side by side, in our DFT code (73 atoms): 507 s on 16 vCPUs (Intel Xeon).", "a stretch of the search, which is many r²SCAN relaxations and elastic bands, in our DFT code, 7 runs (73 to 193 atoms): 1,644 to 6,803 s each on 16 vCPUs (AMD EPYC).", "r²SCAN single point, in our DFT code, 6 runs (73 atoms): 14 to 24 s each on 16 vCPUs (AMD EPYC).", "r²SCAN single point, at the higher cutoff and on the finer mesh, in our DFT code, 7 runs (193 atoms): 242 to 541 s each on 16 vCPUs (AMD EPYC).", "relaxations in r²SCAN and then in HSE06, in our DFT code, 5 runs (73 atoms): 104 to 258 s each on 16 vCPUs (AMD EPYC).", "elastic bands in r²SCAN and then in HSE06, with their ends' relaxations, in our DFT code, 2 runs (73 atoms): 683 to 1,686 s each on 16 vCPUs (AMD EPYC).", "HSE06 single point, in our DFT code, 2 runs (73 atoms): 78 to 146 s each on 16 vCPUs (AMD EPYC).", "r²SCAN single points that test a closed shell against spin-polarised states, in our DFT code (193 atoms): 850 s on 16 vCPUs (AMD EPYC).", "r²SCAN and HSE06 single points that test a closed shell against spin-polarised states, in our DFT code, 2 runs (73 atoms): 454 to 579 s each on 16 vCPUs (AMD EPYC).", "a stretch of the search, which is many r²SCAN relaxations and elastic bands, in our DFT code (193 atoms): 5,813 s on 32 vCPUs (AMD EPYC).", "elastic bands in r²SCAN and then in HSE06, with their ends' relaxations, in our DFT code (73 atoms): 1,501 s on 32 vCPUs (AMD EPYC)."]}